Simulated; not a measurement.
{"formula": "Fe3RhPt12", "space_group": "P4/mmm", "property": "relaxed structure and formation energy", "method": {"name": "r²SCAN", "program": "our DFT code", "known_error": "On magnetic metals in our tests, it missed measured formation enthalpies by 0.08 eV per atom and volumes by 2% on average. Its competing phases and elements may have used any of our builds. Put on one zero, their energies agreed within 0.13 meV per atom in nine of ten, but about one magnetic run in fifty ended in another state."}, "notes": ["A learned potential took the relaxation's first steps, and DFT finished it. No distortion of lower symmetry was looked for, except any that an order of spins or orbitals brings, so the crystal may be unstable against one.", "The values with spin–orbit coupling rest on a further run, with no atom moved and the spins started along c. All the others leave it out. In our tests on six compounds, our DFT code and VASP differed by 0.01 eV per atom on average in the coupling's effect on the formation energy.", "The hull is built from a list of measured and predicted phases of these elements, in the same method. Most of those were relaxed by a learned potential and then loosely by DFT, which in a few left the potential's cell as it was.", "In our tests the cohesive energies of 22 transition metals missed by 0.4 eV per atom on average, and a compound carries its elements' errors in proportion.", "The states at the Fermi level are averaged over about 0.1 eV.", "A label such as Fe1 counts that element's sites, in the structure's order.", "The formation energy is relative to ferromagnetic bcc Fe, fcc Rh and fcc Pt.", "Our list of phases has no other structure of this formula, so none was compared.", "r²SCAN puts the magnetic metals Cr, Fe and Co too low in energy beside many of their compounds, so one that has been made can seem unstable, most of all where that element is among its competing phases. In our tests, the formation energies of CoSb, Co₂P, Zr₂Co, HfCo₂, FeGe, FeSi and Cr₃Si lay about 0.1 to 0.2 eV per atom above measured ones, but those of Pt's alloys with Cr or Fe (CrPt₃, FePt, FePt₃ and Fe₃Pt) lay about as far below.", "r²SCAN can give a metal moments that are too large, or that the real one lacks, and can choose the wrong order."], "caution": "Some of these results are doubtful; see the notes after them.", "structure": {"cell": {"a": 3.888, "c": 15.571}, "sites": [["Fe", "1a", 0, 0, 0], ["Fe", "2g", 0, 0, 0.2504], ["Rh", "1b", 0, 0, 0.5], ["Pt", "1c", 0.5, 0.5, 0], ["Pt", "1d", 0.5, 0.5, 0.5], ["Pt", "2h", 0.5, 0.5, 0.2484], ["Pt", "4i", 0, 0.5, 0.1243], ["Pt", "4i", 0, 0.5, 0.3723]], "relaxed_in": "r²SCAN", "before_relaxation": {"source": "a calculated one from the Alexandria database", "space_group": "P4/mmm", "cell": {"a": 3.92, "c": 15.691}, "sites": [["Fe", "1a", 0, 0, 0], ["Fe", "2g", 0, 0, 0.2512], ["Rh", "1b", 0, 0, 0.5], ["Pt", "1c", 0.5, 0.5, 0], ["Pt", "1d", 0.5, 0.5, 0.5], ["Pt", "2h", 0.5, 0.5, 0.2478], ["Pt", "4i", 0, 0.5, 0.1242], ["Pt", "4i", 0, 0.5, 0.3715]]}}, "values": {"formation_energy_eV_per_atom": -0.226, "energy_above_hull_meV_per_atom": 12, "cohesive_energy_eV_per_atom": 5.7, "band_gap_eV": 0.0, "states_at_fermi_level_per_eV_per_atom": 0.92, "unenhanced_sommerfeld_coefficient_mJ_per_K2_per_mol_of_atoms": 2.16, "density_g_per_cm3": 18.42, "volume_Å3_per_atom": 14.71, "magnetic_order": "ferrimagnetic", "kind_of_order_is_decided_in_this_method": false, "net_moment_μB_per_formula_unit": 1.03, "formation_energy_with_spin_orbit_eV_per_atom": -0.212, "band_gap_with_spin_orbit_eV": 0.0, "states_at_fermi_level_with_spin_orbit_per_eV_per_atom": 0.93, "dimensions_of_bonding": 3, "is_polar": false, "nearest_neighbours_Å": {"Fe–Pt": 2.72, "Pt–Pt": 2.74, "Rh–Pt": 2.75}, "neighbours": {"Fe1 and Fe2": "12 Pt at 2.72 to 2.76 Å [cuboctahedron]", "Rh": "12 Pt (4 at 2.75 and 8 at 2.78 Å) [cuboctahedron]", "Pt1, Pt3 and Pt4": "8 Pt at 2.74 to 2.75 Å and 4 Fe at 2.74 to 2.76 Å [cuboctahedron]", "Pt2": "4 Rh at 2.75 Å and 8 Pt at 2.78 Å [cuboctahedron]", "Pt5": "2 Fe at 2.72 Å, 8 Pt (2 at 2.74, 4 at 2.75 and 2 at 2.78 Å) and 2 Rh at 2.78 Å [cuboctahedron]"}, "shortest_distances_of_other_pairs_Å": {"Fe–Rh": 3.89, "Fe–Fe": 3.89, "Rh–Rh": 3.89}, "lowest_mixture_of_other_formulas": [{"formula": "FePt5", "space_group": "Cmmm", "share_of_atoms": 0.5, "formation_energy_eV_per_atom": -0.225, "structure_is_from": "OQMD"}, {"formula": "FePt3", "space_group": "Pm-3m", "share_of_atoms": 0.417, "formation_energy_eV_per_atom": -0.297, "structure_is_from": "the Materials Project"}, {"formula": "Rh3Pt", "space_group": "I4/mmm", "share_of_atoms": 0.083, "formation_energy_eV_per_atom": -0.023, "structure_is_from": "the Materials Project"}], "energy_above_that_mixture_meV_per_atom": 12}, "notes_on_the_results": {"notes": ["The magnetic order is undecided, since the lowest states are too close to rank with confidence.", "In its magnetic order, a distortion shifts atoms by up to 0.02 Å, which is averaged out in the structure that is given."]}, "run_times": {"relaxation_and_ground_state": ["The learned potential PET-OMat, first guess at the structure, which DFT may not use (16 atoms): 11 s on 4 vCPUs (AMD EPYC).", "Our DFT code, r²SCAN single point, 7 runs (16 atoms): from 14 s (196 k-points, light settings) to 91 s (196 k-points, spin-polarised, light settings) on 4 vCPUs, summing to 4.3 min.", "Our DFT code, r²SCAN single point, 19 runs (spin-polarised): from 13 s (32 atoms, 98 k-points, light settings) to 4.4 min (32 atoms, 432 k-points) on 16 vCPUs, summing to 19 min.", "Our DFT code, r²SCAN relaxation, 5 runs (spin-polarised): from 13 s (16 atoms, 196 k-points, 4 steps) to 2.6 min (32 atoms, 432 k-points, 4 steps) on 16 vCPUs, summing to 5.1 min.", "Our DFT code, r²SCAN single point (32 atoms, 128 k-points, spin-polarised, light settings): 51 s on 16 vCPUs (AMD EPYC).", "Our DFT code, r²SCAN single point with band energies (32 atoms, 432 k-points, bands at 112 k-points, spin-polarised): 5.8 min on 16 vCPUs (Intel Xeon).", "Our DFT code, r²SCAN single point with density of states (32 atoms, 42 k-points, 336-point k-mesh for the density of states, spin-polarised): 2.7 min on 16 vCPUs (Intel Xeon).", "Our DFT code, r²SCAN+SOC single point with density of states (32 atoms, 42 k-points, 336-point k-mesh for the density of states): 3.6 min on 16 vCPUs (AMD EPYC).", "Together these used 10 vCPU-hours."]}}